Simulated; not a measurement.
{"formula": "NaNbO3", "space_group": "Pm-3m", "property": "band gap", "method": {"name": "HSE06, without phonons or spin–orbit coupling, but for the values that name the coupling", "program": "dft", "known_error": "In our tests on 25 oxides of early transition metals to which it gave 2 to 4 eV, HSE06 missed the measured gap, mostly an edge of absorption, by 0.4 eV on average, and was usually too wide."}, "notes": ["The remaining notes are on the crystal's structure and ground state.", "A measured crystal that otherwise matches it is reported with a distortion to a lower symmetry, which the calculated one lacks.", "A real form can lie above another if it is made at high pressure or temperature. DFT can also misrank two forms, as r²SCAN puts rutile above anatase, and hcp Co above bcc."], "values": {"band_gap_eV": 2.97, "gap_type": "indirect", "valence_top_at": "R", "conduction_bottom_at": "Γ", "least_direct_gap_eV": 3.82, "least_direct_gap_at": "Γ", "band_gap_with_spin_orbit_eV": 2.93}, "measured": ["Measured: band gap 3.29 eV (cubic perovskite).", "Measured: optical gap 3.29 eV (cubic, powder, polymerised gel synthesis, UV-visible absorption).", "Measured on NaNbO3 (Pbcm): smallest direct gap 4.45 eV (295 K, spectroscopic ellipsometry)."], "structure": {"cell": {"a": 3.948}, "sites": [["Na", "1a", 0, 0, 0], ["Nb", "1b", 0.5, 0.5, 0.5], ["O", "3c", 0, 0.5, 0.5]], "relaxed_in": "r²SCAN", "starting_structure": "a calculated one from the Materials Project"}, "ground_state": {"method": "r²SCAN", "program": "dft", "energy_above_hull_meV_per_atom": 33, "band_gap_eV": 2.08, "magnetic_order": "none"}, "notes_on_the_results": {"notes": ["The gap with spin–orbit coupling is HSE06's, less the 0.04 eV that the coupling takes from the gap in r²SCAN on this structure.", "The remaining notes are on the crystal's structure and ground state.", "The crystal lies 33 meV per atom above another structure of this formula, a measured one (COD 9013407) in space group R3c."]}, "run_times": {"this_property": ["HSE06 single point (5 atoms, 128 k-points): 3 s on 16 vCPUs (AMD EPYC).", "r²SCAN+SOC single point with band energies (5 atoms, 128 k-points, with a search for the band edges over many further k-points): 9 s on 4 vCPUs (Intel Xeon).", "Together these used 84 vCPU-seconds.", "Of these, the runs added for a study of the band edges with spin–orbit coupling (methods run: r²SCAN+SOC) used 36 vCPU-seconds.", "A calculation may also rest on runs that weren't added for it."]}}